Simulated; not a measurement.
{"formula": "Ga7S10", "space_group": "R32", "property": "large polarons", "method": {"name": "r²SCAN, by Fröhlich's model and Feynman's solution of it, from the band masses, the Born charges and the vibrations at Γ", "program": "dft", "known_error": "In our tests on six simple semiconductors and halides, the electrons' coupling lay within 20% of the value that follows from measurements in five (listed by Devreese, arXiv:cond-mat/0004497) and was half of it in CuCl (whose measured phonon we took from memory), and holes, edges of d or f bands and compounds of Pb, Bi or Po weren't tested."}, "notes": ["Masses are in electron masses, at the polar phonons' energy from each band edge, and α is the Fröhlich coupling. The model leaves out short-range forces, which can trap a carrier whatever its α.", "Here k is in the reciprocal vectors of the cell that is given.", "The remaining notes are on the crystal's structure and ground state.", "The gap in r²SCAN is typically 20 to 30% too narrow, by our tests."], "structure": {"cell": {"a": 12.852, "c": 16.15}, "sites": [["Ga", "6c", 0, 0, 0.0759], ["Ga", "18f", 0.0073, 0.4177, 0.7498], ["Ga", "18f", 0.0781, 0.1937, 0.2732], ["S", "6c", 0, 0, 0.3257], ["S", "9d", 0.5796, 0, 0], ["S", "9e", 0.1835, 0, 0.5], ["S", "18f", 0.0322, 0.4632, 0.3889], ["S", "18f", 0.0638, 0.8754, 0.1338]], "relaxed_in": "r²SCAN", "starting_structure": "a guess, made by putting other elements into another crystal's structure, and relaxing or resizing it with learned potentials"}, "values": {"electron_frohlich_coupling": 1.7, "electron_polaron_binding_meV": 59, "electron_polaron_mass_m_e": 1.5, "hole_frohlich_coupling": 4.78, "hole_polaron_binding_meV": 175, "hole_polaron_mass_m_e": null, "mean_longitudinal_polar_phonon_meV": 34}, "ground_state": {"method": "r²SCAN", "program": "dft", "energy_above_hull_meV_per_atom": 5, "magnetic_order": "none"}, "notes_on_the_results": {"notes": ["ε∞ is 5.23 and ε₀ is 8.53, and 1/ε∞ − 1/ε₀, as a mean over directions, is 0.0733. The longitudinal polar modes that screen most lie between 12 and 51 meV. One mean stands for them only roughly.", "Electrons, at a point near k = (0, 0.03, 0.73): the conductivity mass is 0.97, and α uses ⟨√m⟩² = 1.3. Summed over the polar modes, α is 1.70, and with a mean phonon of 34 meV the length √(ħ/2mω) is 9.3 Å. The polaron is bound by 59.1 meV, and its mass is 1.5. With the band's anisotropy, the coupling adds to the polaron's mass, to first order, as α = 2.37 would in a round band. By direction and band, the masses run from about 0.38 to 2.8 or more, so one mass stands for them only roughly.", "Holes, at a point near k = (0, 0, 1): the conductivity mass is 5.1, and α uses ⟨√m⟩² = 10. Summed over the polar modes, α is 4.78, and with a mean phonon of 34 meV the length √(ħ/2mω) is 3.3 Å. The polaron is bound by 175 meV, and its mass is 54. With the band's anisotropy, the coupling adds to the polaron's mass, to first order, as α = 8.83 would in a round band. By direction and band, the masses run from about 1.5 to 58 or more, so one mass stands for them only roughly. The polaron's mass counts as no value, since at so strong a coupling it rises steeply with any error in α, and the carrier may trap itself. The conductivity mass and the polaron's mass are unsure, since they depend on how the band is interpolated and averaged between the calculated directions.", "Each band within 0.12 eV of an edge is calculated out to 0.4 Å⁻¹ from it, and interpolated smoothly between the calculated directions. The conductivity mass is from the carriers' mean squared speed in those bands, by Boltzmann's weights. Their kT is set to two fifths of the phonons' energy, so that a parabolic band's current would be carried at that energy.", "For the coupling and the range of masses, a band is taken as a parabola in each direction, which understates α and the polaron's mass where it flattens further out. Where it doesn't reach the phonons' energy, the parabola is fitted where it comes nearest to that, and is rough. In the coupling, a split-off band counts by its Boltzmann factor at 300 K, or is left out if it's over 0.04 eV away and flat in some direction. A polaron's mass is the conductivity mass times the factor that Feynman's whole solution gives for the ellipsoid that best fits its band."]}, "run_times": {"this_property": ["r²SCAN DFPT Γ-point phonons, permittivity and Born charges with their ground state (34 atoms, 3×3×3 k-mesh, further k-points of its own for the field's response): 5.0 min on 16 vCPUs (AMD EPYC).", "r²SCAN single point with band energies, 4 runs (34 atoms, 3×3×3 k-mesh): from 24 s (bands at 16 k-points) to 3.0 min (bands at 197 k-points) on 16 vCPUs (AMD EPYC), summing to 5.4 min.", "r²SCAN single point with band energies (34 atoms, 3×3×3 k-mesh, bands at 1 k-point): 36 s on 4 vCPUs (AMD EPYC).", "Together these used 2.8 vCPU-hours."]}}